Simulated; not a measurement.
{"material": "amorphous Zn₅₄Ge₂₀Sn₁₈In₈ oxide", "family": "amorphous oxide semiconductors", "design": {"base": "Zn", "second": "In", "second_percent": 8, "third": "Sn", "third_percent": 18, "fourth": "Ge", "fourth_percent": 20}, "nominal_atomic_percent": {"Ge": 8.26, "In": 3.31, "O": 58.68, "Sn": 7.44, "Zn": 22.31}, "method": "One cell of this glass, which learned potentials quenched from the melt and DFT then relaxed. One cell's values scatter about the glass's. Springs kept the hot anions from pairing. So fast a quench leaves more disorder than a real glass has, and the composition may really crystallise or unmix. VASP then calculated the cells in r²SCAN+rVV10 at one k-point, without spin. A cell counts as relaxed if no force is over 0.15 eV/Å. A learned potential proposes how the ions follow a strain or a field, and directions in which it slides are pinned. That can leave one cell's modulus a fifth too high. The moduli are Voigt's averages, an upper bound. Neighbours are counted within 1.32 times the cation's usual distance to its three nearest anions, and their means are over the cations. The mean bond length averages each kind of bond's median. The formation energy is from the elements' crystals and molecules, whose runs had their own cutoff and k-meshes, with no correction. The electrons' responses are plain r²SCAN's. The spectrum is of independent electrons on a finer mesh, with the empty bands raised by HSE06's shift. Tauc's line is fitted where α is 30,000 to 200,000 per cm, and no gap is given where it ends well below the cells' lowest transitions. The index is at 633 nm, from ε∞ in a finite field, with that spectrum's dispersion.", "check_against_measurements": {"summary": "Against measurements on dense films and bulk glasses of oxides and oxynitrides, this method's mean error, and its root-mean-square error in a change, were: density 1% low and 5% (45 cases); Young's modulus 18% low and 21% (29 cases); index 1% high and 3% (34 cases); dielectric constant κ 3% low and 37% (76 cases); Tauc gap 13% low and 23% (31 cases, and 1 with no value). Over amorphous materials of all sorts, they were 1% high and 2% for 50 bond lengths, and 1% high and 13% for 53 coordination numbers. No formation energy or thermal conductivity was compared.", "properties": {"density": {"bar": "met", "least_change_taken_as_resolved": "12%"}, "Young's modulus": {"bar": "missed, with an error in a change of 21% (23% among films), against a bar of 11% and 64% for predicting no change", "least_change_taken_as_resolved": "26%"}, "refractive index": {"bar": "missed, with an error in a change of 4.1% among films, against a bar of 3.5% and 19% for predicting no change", "least_change_taken_as_resolved": "7%"}, "dielectric constant κ": {"bar": "missed, with an error in a change of 37% (45% among films), against a bar of 15% and 90% for predicting no change", "least_change_taken_as_resolved": "57%"}, "mean bond length": {"bar": "missed, with an error in a change of 2.7% among films, against a bar of 2% and 22% for predicting no change", "least_change_taken_as_resolved": "4%"}, "mean coordination number": {"bar": "missed, with an error in a change of 13% (15% among films), against a bar of 10% and 69% for predicting no change", "least_change_taken_as_resolved": "17%"}}}, "atoms_in_the_cell": {"Ge": 8, "In": 4, "O": 58, "Sn": 7, "Zn": 22}, "density_g_per_cm3": 5.758, "youngs_modulus_gpa": 89.13, "mean_coordination": 4.854, "mean_bond_length_angstrom": 1.998, "formation_energy_ev_per_atom": -1.676, "bulk_modulus_gpa": 75.052, "shear_modulus_gpa": 34.226, "failures": [], "structure_from_the_learned_potential": {"cubic_cell_side_angstrom": 10.732, "positions_angstrom": {"Ge": [[2.745, 6.923, 0.202], [6.08, 1.265, 7.845], [2.204, 5.413, 8.241], [6.921, 8.992, 0.058], [4.458, 9.373, 1.67], [5.81, 1.57, 4.948], [1.741, 8.996, 5.058], [10.362, 3.628, 7.616]], "In": [[3.409, 1.42, 3.137], [9.508, 0.616, 7.777], [2.459, 2.295, 8.707], [5.002, 4.281, 2.5]], "O": [[7.836, 7.132, 3.958], [6.093, 8.731, 9.275], [0.835, 6.667, 7.753], [4.823, 8.332, 3.026], [7.216, 2.137, 1.533], [5.31, 0.363, 3.595], [5.931, 10.124, 1.056], [8.372, 9.908, 0.027], [7.739, 5.109, 5.987], [10.095, 7.761, 1.649], [9.207, 4.813, 8.351], [1.818, 2.112, 10.658], [3.713, 2.945, 1.739], [7.467, 0.127, 7.845], [5.577, 8.032, 6.105], [3.114, 10.453, 1.921], [0.319, 3.981, 5.988], [2.871, 5.24, 6.558], [10.23, 1.956, 2.151], [6.056, 2.584, 6.566], [4.592, 0.782, 8.699], [8.738, 10.142, 3.158], [10.523, 6.594, 4.025], [3.392, 4.12, 9.201], [5.445, 0.267, 6.184], [10.083, 1.032, 5.47], [6.652, 2.591, 8.957], [0.708, 9.451, 3.664], [9.5, 4.957, 1.291], [0.235, 10.306, 0.977], [2.169, 7.421, 1.966], [3.096, 10.116, 4.997], [6.875, 5.031, 1.96], [1.439, 1.649, 3.903], [3.896, 8.488, 0.23], [7.394, 1.757, 4.288], [1.315, 8.158, 10.248], [3.175, 6.691, 9.098], [1.03, 4.139, 8.638], [2.954, 9.564, 8.023], [0.7, 9.258, 6.401], [4.581, 2.799, 4.425], [4.84, 5.777, 3.968], [4.103, 5.729, 0.72], [9.362, 3.772, 3.841], [8.477, 7.924, 6.998], [8.799, 2.69, 7.181], [0.469, 1.88, 7.806], [9.024, 7.214, 9.882], [2.971, 2.11, 6.698], [1.605, 4.844, 3.207], [6.854, 5.206, 9.629], [2.42, 7.384, 4.978], [1.473, 5.555, 0.372], [10.457, 9.738, 8.851], [5.369, 5.045, 7.426], [6.972, 7.53, 1.036], [9.354, 1.717, 9.779]], "Sn": [[0.394, 6.058, 2.069], [7.257, 4.224, 7.743], [8.003, 5.906, 0.348], [1.282, 8.579, 8.21], [10.364, 0.454, 3.588], [10.045, 8.784, 10.644], [0.043, 1.417, 0.316]], "Zn": [[7.259, 7.009, 5.813], [7.579, 2.011, 10.483], [4.987, 9.379, 4.808], [9.484, 6.701, 8.014], [8.783, 2.616, 5.264], [4.536, 6.392, 6.148], [1.153, 2.068, 5.851], [4.337, 9.551, 9.294], [1.248, 5.648, 5.172], [7.011, 8.941, 7.579], [1.561, 9.253, 1.859], [8.282, 3.518, 2.289], [4.235, 3.667, 6.363], [7.191, 0.531, 2.61], [6.298, 6.862, 2.894], [3.369, 6.814, 3.352], [3.508, 0.206, 6.775], [9.287, 8.257, 3.401], [0.479, 3.332, 3.353], [2.706, 3.997, 0.454], [8.969, 5.523, 4.532], [4.918, 5.366, 9.523]]}}, "structure_relaxed_by_dft": {"cubic_cell_side_angstrom": 10.691, "positions_angstrom": {"Ge": [[2.735, 6.901, 0.201], [6.038, 1.253, 7.824], [2.202, 5.368, 8.221], [6.897, 8.96, 0.042], [4.442, 9.339, 1.67], [5.816, 1.567, 4.936], [1.729, 8.967, 5.009], [10.323, 3.593, 7.641]], "In": [[3.39, 1.401, 3.152], [9.474, 0.594, 7.705], [2.511, 2.245, 8.701], [5.027, 4.216, 2.524]], "O": [[7.803, 7.106, 3.945], [6.058, 8.692, 9.225], [0.83, 6.622, 7.692], [4.794, 8.284, 3.021], [7.16, 2.144, 1.534], [5.312, 0.351, 3.588], [5.912, 10.097, 1.046], [8.34, 9.898, 0.025], [7.731, 5.054, 5.957], [10.03, 7.725, 1.631], [9.161, 4.787, 8.363], [1.831, 2.095, 10.646], [3.714, 2.912, 1.744], [7.43, 0.119, 7.846], [5.56, 8.016, 6.099], [3.104, 10.434, 1.905], [0.306, 3.966, 6.001], [2.852, 5.21, 6.527], [10.173, 1.969, 2.128], [6.043, 2.576, 6.541], [4.531, 0.792, 8.688], [8.686, 10.109, 3.139], [10.508, 6.594, 4.02], [3.396, 4.098, 9.165], [5.424, 0.262, 6.179], [10.031, 1.027, 5.466], [6.59, 2.586, 8.936], [0.679, 9.422, 3.628], [9.491, 4.924, 1.268], [0.226, 10.286, 0.955], [2.145, 7.406, 1.957], [3.079, 10.109, 4.928], [6.873, 5.006, 1.969], [1.421, 1.644, 3.89], [3.876, 8.459, 0.226], [7.397, 1.779, 4.267], [1.305, 8.125, 10.194], [3.164, 6.665, 9.061], [1.024, 4.112, 8.657], [2.946, 9.502, 7.957], [0.688, 9.236, 6.358], [4.571, 2.789, 4.404], [4.826, 5.735, 3.981], [4.088, 5.714, 0.74], [9.372, 3.777, 3.819], [8.451, 7.89, 6.949], [8.76, 2.667, 7.179], [0.493, 1.847, 7.807], [8.964, 7.207, 9.833], [2.968, 2.104, 6.667], [1.644, 4.854, 3.204], [6.821, 5.196, 9.598], [2.44, 7.365, 4.965], [1.462, 5.532, 0.364], [10.408, 9.692, 8.797], [5.355, 5.046, 7.377], [6.944, 7.504, 1.035], [9.308, 1.748, 9.723]], "Sn": [[0.398, 6.046, 2.064], [7.222, 4.203, 7.726], [7.982, 5.882, 0.351], [1.268, 8.533, 8.157], [10.299, 0.471, 3.577], [10.005, 8.761, 10.595], [0.036, 1.438, 0.293]], "Zn": [[7.215, 6.951, 5.793], [7.536, 1.995, 10.446], [4.976, 9.336, 4.785], [9.447, 6.665, 7.975], [8.755, 2.676, 5.263], [4.502, 6.374, 6.09], [1.148, 2.066, 5.847], [4.301, 9.507, 9.258], [1.236, 5.639, 5.207], [6.962, 8.903, 7.518], [1.56, 9.242, 1.834], [8.295, 3.484, 2.271], [4.221, 3.663, 6.321], [7.149, 0.517, 2.575], [6.263, 6.833, 2.877], [3.331, 6.717, 3.321], [3.474, 0.199, 6.721], [9.25, 8.237, 3.389], [0.52, 3.332, 3.327], [2.696, 3.981, 0.486], [8.948, 5.52, 4.502], [4.902, 5.355, 9.497]]}}, "run_times": ["melt and quench on the learned potential PET-MAD-S 1.6 (with VASP's single points, to correct its pressure), 6 runs (97 to 102 atoms): 2,367 to 4,012 s each on 16 vCPUs (AMD EPYC, Intel Xeon).", "r²SCAN+rVV10 relaxation in VASP, 6 runs (97 to 102 atoms): 599 to 3,126 s each on 16 vCPUs (AMD EPYC).", "r²SCAN response to a field in VASP, 4 runs (99 to 102 atoms): 1,250 to 5,120 s each on 16 vCPUs (AMD EPYC, Intel Xeon).", "r²SCAN+rVV10 force constants in VASP, 4 runs (99 to 102 atoms): 1,458 to 2,486 s each on 16 vCPUs (AMD EPYC, Intel Xeon).", "r²SCAN+rVV10 elastic constants in VASP, 6 runs (97 to 102 atoms): 2,816 to 4,241 s each on 16 vCPUs (AMD EPYC, Intel Xeon).", "HSE06 levels in VASP, 4 runs (99 to 102 atoms): 299 to 517 s each on 16 vCPUs (Intel Xeon).", "r²SCAN optical spectrum in VASP, 4 runs (99 to 102 atoms): 1,355 to 2,399 s each on 16 vCPUs (AMD EPYC, Intel Xeon)."]}